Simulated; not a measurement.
{"formula": "Y2HfO5", "space_group": "Pnma", "property": "band gap", "method": {"name": "HSE06, without phonons or spin–orbit coupling, but for the values that name the coupling", "program": "dft"}, "notes": ["HSE06's band edges were sought on its k-mesh, at points where the ground state's bands lie at or near their edges, and where its own levels pointed to a narrower gap. So a place that symmetry doesn't fix is usually taken from those bands, and is only rough.", "The change that spin–orbit coupling makes to the gap is from HSE06 made self-consistent with it.", "Coordinates of k are in the reciprocal axes of the conventional cell."], "structure": {"cell": {"a": 10.605, "b": 3.724, "c": 11.491}, "sites": [["Y", "4c", 0.1281, 0.25, 0.2265], ["Y", "4c", 0.1301, 0.25, 0.5609], ["Hf", "4c", 0.1625, 0.25, 0.8904], ["O", "4c", 0.2347, 0.25, 0.0543], ["O", "4c", 0.2436, 0.25, 0.7332], ["O", "4c", 0.2627, 0.25, 0.392], ["O", "4c", 0.4848, 0.25, 0.6496], ["O", "4c", 0.5001, 0.25, 0.1055]], "relaxed_in": "r²SCAN", "starting_structure": "a calculated one from the Materials Project"}, "values": {"band_gap_eV": 5.53, "gap_type": "indirect, but nearly direct", "valence_top_at": "near k = (0, 0.39, 0)", "conduction_bottom_at": "Γ", "least_direct_gap_eV": 5.56, "least_direct_gap_at": "Γ", "band_gap_with_spin_orbit_eV": 5.54, "least_direct_gap_with_spin_orbit_eV": 5.56}, "ground_state": {"method": "r²SCAN", "program": "dft", "energy_above_hull_meV_per_atom": 72, "band_gap_eV": 4.58, "band_gap_with_spin_orbit_eV": 4.58, "magnetic_order": "none"}, "notes_on_the_results": {"notes": ["The remaining notes are on the crystal's structure and ground state.", "Another structure of this formula, one from the Materials Project in space group Pnma too but with its atoms arranged differently, lies 40 meV per atom below the crystal."], "on_the_method": {"known_error": "In our tests on crystals other than halides to which it gave 4 to 6 eV, HSE06 missed 14 measured band gaps by 0.4 eV on average, nearly always too narrow, and 28 edges of absorption by as much, either way."}}, "run_times": {"this_property": ["HSE06 single point with band energies, 2 runs (32 atoms, 12 k-points): 38 s (bands at 5 k-points) and 41 s (bands at 1 k-point) on 16 vCPUs (AMD EPYC).", "HSE06+SOC single point with band energies (32 atoms, 12 k-points, bands at 1 k-point): 3.4 min on 32 vCPUs (AMD EPYC).", "Together these used 2.1 vCPU-hours."]}}